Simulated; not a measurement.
{"formula": "YPdSi3", "space_group": "P2/m", "property": "orbital make-up of the electronic states", "method": {"name": "r²SCAN, with Löwdin's projections of the states", "program": "our DFT code", "known_error": "In our tests on 61 crystals, our DFT code and VASP agreed within 0.05 eV on a centre and 1 point on a share nine times in ten, but another choice of orbitals often changes a share by 10 to 60% of itself, and typically moves a centre by 0.1 eV, or by 0.3 for an early metal's d and 0.7 for a metal's p."}, "notes": ["Our DFT code projects the states on free atoms' orbitals, made orthogonal by Löwdin's method, and our own script averages over energy, so counts and shares are approximate.", "A shell's centre is the mean energy of the middle 80% of its filled states, over all its element's atoms, and its marks are the means around their 10% and 90% points. Its count includes its share of the bonds, so a formally empty shell has one too.", "Energies are from the Fermi level, and states are counted down to −12 eV, or −17 for Y 4d and Si 3p. A shell may have gaps between its marks, so its centre is a mean and needn't be a level. Weight in a distant band can pull a mark far out, and the centre too.", "Densities of states are of both spins, and are converged to about 5%, except beside narrow peaks and in dips. Those at the Fermi level are averaged over about 0.1 eV, so beside a steep edge they take in its tail.", "The rest of the states lies in shells that aren't named, such as most elements' outer s, or in no orbital, as between the atoms. Most metals' empty p shells aren't projected on, so their neighbours' counts and shares take in part of that weight.", "The d shell of Y is wide enough to take in part of the neighbours' states, so its weight in the filled states and at the Fermi level can be too high."], "structure": {"cell": {"a": 4.107, "b": 4.015, "c": 11.001, "beta": 100.65}, "sites": [["Y", "2m", 0.1713, 0, 0.3404], ["Pd", "2n", 0.3618, 0.5, 0.7771], ["Si", "2m", 0.4738, 0, 0.1046], ["Si", "2n", 0.0716, 0.5, 0.1081], ["Si", "2n", 0.2786, 0.5, 0.5572]], "relaxed_in": "r²SCAN", "starting_structure": "a calculated one from the Alexandria database"}, "values": {"filled_shells": {"Y 4d": {"electrons_per_atom": 2.2, "centre_eV": -2.72, "lower_mark_eV": -7.9, "upper_mark_eV": -0.5}, "Pd 4d": {"electrons_per_atom": 9.2, "centre_eV": -4.67, "lower_mark_eV": -6.4, "upper_mark_eV": -2.5}, "Si 3p": {"electrons_per_atom": 2.8, "centre_eV": -3.77, "lower_mark_eV": -8.1, "upper_mark_eV": -1.0}}, "states_at_the_fermi_level_per_eV_per_atom": 0.21, "mean_states_per_eV_per_atom_in_ranges_from_the_fermi_level": {"−1.5 to 0 eV": 0.39, "−0.3 to 0 eV": 0.24, "0 to 0.3 eV": 0.22, "0 to 1.5 eV": 0.22}, "shares_at_the_fermi_level_percent": {"Si 3p": 42, "Y 4d": 37, "Pd 4d": 9, "the rest": 12}, "states_at_the_fermi_level_per_eV_per_atom_of_its_element": {"Y 4d": 0.39, "Pd 4d": 0.1, "Si 3p": 0.15}}, "ground_state": {"method": "r²SCAN", "program": "our DFT code", "energy_above_hull_meV_per_atom": 42, "magnetic_order": "none"}, "notes_on_the_results": {"notes": ["Within 1.5 eV of the Fermi level the density of states, per eV and atom and averaged over about 0.1 eV, is highest (0.56) at −1.30 eV. Within 1.5 eV of the Fermi level it is lowest (0.18) at +0.70 eV."]}, "run_times": {"this_property": ["Our DFT code, r²SCAN single point with density of states (10 atoms, 324 k-points, 1,536-point k-mesh for the density of states): 24 s on 16 vCPUs (AMD EPYC)."]}}